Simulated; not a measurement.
{"formula": "Tc", "space_group": "P6_3/mmc", "property": "the elastic constants, and the bulk, shear and Young's moduli", "method": {"name": "small strains, starting from the crystal as relaxed in revPBE+D3", "program": "our DFT code", "run_in": "revPBE+D3", "as_run": ["Our DFT code strained the relaxed crystal, in revPBE+D3."], "in_general": "The cell is strained slightly along each independent direction, its atoms are relaxed, and the elastic constants are read from the stresses, in the ground state's own method and magnetic order. The moduli are Hill's means for a dense polycrystal at 0 K. They say how a perfect crystal gives at first, and nothing of when it yields or breaks. Our DFT code, VASP or ABINIT gives the forces and stresses, and our own scripts fit the constants to them. Outside our DFT code they also relax the atoms, and they correct VASP's stress for its cutoff."}, "notes": ["Our DFT code strained the relaxed crystal, in revPBE+D3."], "values": {"bulk_modulus_in_GPa": 326, "shear_modulus_in_GPa": 157, "Young's_modulus_in_GPa": 405}, "structure": {"cell": {"a": 2.718, "c": 4.35}, "sites": [["Tc", "2c", "1/3", "2/3", 0.25]], "relaxed_in": "revPBE+D3", "starting_structure": "a measured one from the Crystallography Open Database"}, "notes_on_the_results": {"notes": ["Elastic constants in GPa (atoms relaxed under strains of about 2%, x along a and y in the plane of a and b): C₁₁ = 538, C₁₂ = 246, C₁₃ = 191, C₃₃ = 606, C₄₄ = 147.", "A polycrystal, by Hill's mean: bulk modulus 326 GPa, shear modulus 157 GPa, Young's modulus 405 GPa, Poisson's ratio 0.29."]}, "run_times": {"this_calculation": ["Our DFT code, revPBE+D3 relaxation in a fixed cell for the elastic constants, 2 runs (2 atoms, 17,100 k-points, 1 step): 7 to 8 s each on 4 vCPUs (AMD EPYC).", "Our DFT code, revPBE+D3 relaxation in a fixed cell for the elastic constants, 2 runs (2 atoms, 17,100 k-points): 34 s (6 steps) and 66 s (10 steps) on 16 vCPUs (AMD EPYC).", "Together these used 28 vCPU-minutes."]}}